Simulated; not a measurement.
{"formula": "LiNp2Cl11", "space_group": "Ibam", "property": "relaxed structure and formation energy", "method": {"name": "r²SCAN+rVV10", "program": "dft", "known_error": "On compounds of Pa to Cm in our tests, with or without rVV10, it missed over 50 measured formation enthalpies by 0.07 to 0.08 eV per atom and 147 volumes by 2.2% on average."}, "notes": ["A learned potential took the relaxation's first steps, and DFT finished it. No distortion of lower symmetry was looked for, except any that an order of spins or orbitals brings, so the crystal may be unstable against one.", "The values with spin–orbit coupling rest on a further run, with no atom moved and the spins started along c. All the others leave it out. With Pa to Cm we haven't tested the coupling's effect on the formation energy against measurement, and it can differ much between functionals and between programs.", "The hull is built from a list of measured and predicted phases of these elements, in the same method. Most of those were relaxed by a learned potential and then loosely by DFT, which in a few left the potential's cell as it was.", "In our tests the cohesive energies of Th to Cm missed by up to 1 eV per atom.", "A label such as Cl1 counts that element's sites, in the structure's order.", "The formation energy is relative to bcc Li, α-Np and Cl₂ molecules.", "Our list of phases has no other structure of this formula, so none was compared.", "A partly filled 5f shell has several states in r²SCAN, and a calculation can end in one that is up to 0.1 eV per atom above the lowest, with another gap and another ranking of the magnetic orders.", "The moments on neptunium are the spins alone, without the orbital moment, which opposes the spin and is usually as large or larger. The real moments on neptunium, and their order, may be quite different, or they may vanish.", "Neptunium has no stable isotope, so this crystal is radioactive.", "With spin–orbit coupling a gap in r²SCAN+rVV10 is usually too narrow, so it needn't be nearer the real one than the gap without.", "r²SCAN+rVV10 can choose the wrong magnetic order, or give one to a crystal that really has none."], "structure": {"cell": {"a": 10.441, "b": 13.564, "c": 12.993}, "sites": [["Li", "4a", 0, 0, 0.25], ["Np", "8j", 0.2355, 0.4205, 0], ["Cl", "4d", 0.5, 0, 0], ["Cl", "8j", 0.0597, 0.8311, 0], ["Cl", "16k", 0.1551, 0.3142, 0.1398], ["Cl", "16k", 0.1801, 0.043, 0.1312]], "relaxed_in": "r²SCAN+rVV10", "before_relaxation": {"source": "a calculated one from the Alexandria database", "space_group": "Ibam", "cell": {"a": 10.198, "b": 15.527, "c": 13.746}, "sites": [["Li", "4a", 0, 0, 0.25], ["Np", "8j", 0.232, 0.4183, 0], ["Cl", "4d", 0.5, 0, 0], ["Cl", "8j", 0.0584, 0.8393, 0], ["Cl", "16k", 0.1458, 0.3238, 0.1297], ["Cl", "16k", 0.1816, 0.0228, 0.1283]]}}, "values": {"formation_energy_eV_per_atom": -1.805, "energy_above_hull_meV_per_atom": 100, "cohesive_energy_eV_per_atom": 3.65, "band_gap_eV": 1.1, "gap_is_direct": true, "least_direct_gap_eV": 1.1, "density_g_per_cm3": 3.14, "volume_Å3_per_atom": 32.86, "magnetic_order": "antiferromagnetic", "kind_of_order_is_decided_in_this_method": true, "net_moment_μB_per_formula_unit": 0.0, "formation_energy_with_spin_orbit_eV_per_atom": -1.821, "band_gap_with_spin_orbit_eV": 0.91, "dimensions_of_bonding": 2, "is_polar": false, "nearest_neighbours_Å": {"Np–Cl": 2.46, "Li–Cl": 2.5}, "neighbours": {"Li": "4 Cl at 2.50 Å [LiCl₄, with angles of 83, 104 and 153°]", "Np": "6 Cl at 2.46 to 2.68 Å [NpCl₆ octahedron, angles 84 to 95°]", "Cl1": "2 Np at 2.68 Å (180° apart)", "Cl2": "1 Np at 2.46 Å", "Cl3": "1 Np at 2.47 Å", "Cl4": "1 Li at 2.50 Å and 1 Np at 2.54 Å"}, "lowest_mixture_of_other_formulas": [{"formula": "NpCl6", "space_group": "P-3m1", "share_of_atoms": 0.5, "formation_energy_eV_per_atom": -1.637, "structure_is_by_analogy": true}, {"formula": "Li2NpCl6", "space_group": "P-31m", "share_of_atoms": 0.321, "formation_energy_eV_per_atom": -2.167, "structure_is_by_analogy": true}, {"formula": "NpCl4", "space_group": "I4_1/a", "share_of_atoms": 0.179, "formation_energy_eV_per_atom": -2.186, "structure_is_by_analogy": true}], "energy_above_that_mixture_meV_per_atom": 100}, "notes_on_the_results": {"notes": ["Through its 4 Cl, Li shares corners with 4 Np. Through its 6 Cl, Np shares corners with 2 Li and 1 Np (Np–Cl–Np 180°).", "The strongest bonds, judged by their lengths, form layers, and the shortest contact between those is Cl–Cl at 3.49 Å.", "The NpCl₄ in the mixture lies 5 meV per atom below a measured form, which is in space group I4_1/amd (COD 4031207).", "The band gap is direct, at the zone-boundary point k = (0, 1, 0). The conduction bands are as low at the zone-boundary point k = (0, 0.5, 0.5), to within 0.01 eV. r²SCAN puts the filled 5f levels of neptunium too high and the empty ones too low, so the real gap may be much wider than r²SCAN's, as it was by 1.5 to 2 eV in our tests of three dioxides. Here k is in the reciprocal axes of the conventional cell."]}, "run_times": {"relaxation_and_ground_state": ["The learned potential PET-OMat, first guess at the structure, which DFT may not use (28 atoms): 12 s on 4 vCPUs (AMD EPYC).", "r²SCAN+rVV10 single point, 23 runs (spin-polarised): from 45 s (28 atoms, 16 k-points, light settings) to 6.9 min (28 atoms, 3×3×3 k-mesh, light settings) on 16 vCPUs (Intel Xeon), summing to 59 min.", "r²SCAN+rVV10 single point (28 atoms, 16 k-points, light settings): 1.8 min on 4 vCPUs (Intel Xeon).", "r²SCAN+rVV10 relaxation, 7 runs (spin-polarised): from 2.5 min (28 atoms, 3×3×3 k-mesh, 2 steps) to 56 min (56 atoms, 9 k-points, 16 steps) on 16 vCPUs (Intel Xeon), summing to 1.8 h.", "r²SCAN+rVV10 single point with band energies, 3 runs (28 atoms, spin-polarised): from 3.0 min (2×2×2 k-mesh, bands at 11 k-points) to 7.0 min (45 k-points, bands at 38 k-points) on 16 vCPUs (Intel Xeon), summing to 13 min.", "r²SCAN+rVV10+SOC single point with band energies, 2 runs (28 atoms, 2×2×2 k-mesh): 14 min (bands at 11 k-points) and 85 min (with a search for the band edges over many further k-points) on 16 vCPUs (Intel Xeon).", "Together these used 75 vCPU-hours."]}}